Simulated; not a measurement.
{"formula": "ZrO2", "space_group": "Pca2_1", "property": "a dopant's or impurity's charge states, levels and formation energy", "of": {"defect": "As on O's site", "site": ["O", "4a", 0.1342, 0.4323, 0.3583]}, "series": ["Guests on O's site in ZrO2 (Pca2_1)", "As on O's site in different crystals"], "results": {"r²SCAN": {"method": {"name": "r²SCAN supercell at one k-point, searched from several starting structures in PBEsol, corrected for its size, and set against HSE06's band edges, with the energies of the states that are stable or nearly so from a larger supercell of 192 atoms", "program": "VASP 6.6.1 for the supercells and the alignment of the band edges, and our DFT code for the host's permittivities, gap in HSE06 and competing phases, with our own scripts for the search, the relaxations and the size correction", "known_error": "As it's run here, 23 levels of single acceptors were 0.20 eV from measured ones on average, or 48% of their mean depth, and mostly too deep. It gave no value for 1 more, which may be the harder ones. The tests of the method as it's run here weren't blind: the calculation, and our rules for which values count, were refined after results on those cases had been seen, though nothing was fitted to them. With earlier builds and no larger supercell, a blind test missed our pass mark on 15 acceptors, whose depths were 0.20 eV from measured ones on average (75% of the mean depth), and mostly too large. Formation energies were checked only for 8 interstitial 3d metals in Si, and were 0.43 eV (16%) from measured ones on average, and mostly too low.", "formation_energies": "They are VASP's, all lowered by 0.15 eV, which is our DFT code's difference from it on single points at a charge of +1, each with its own elements. That is because VASP's PAW files here are lighter. At a charge of +5 the shifted energy still lies about 0.11 eV above our DFT code's."}, "values": {"host_band_gap_in_HSE06_eV": 5.5, "stable_charges": [5, 3, 1, 0, -1], "further_charges_may_be_stable": true, "transition_levels": [{"charges": "+5/+3", "above_valence_band_eV": 2.24, "below_conduction_band_eV": 3.26}, {"charges": "+3/+1", "above_valence_band_eV": 2.6, "below_conduction_band_eV": 2.9}, {"charges": "+1/0", "above_valence_band_eV": 3.14, "below_conduction_band_eV": 2.36}, {"charges": "0/-1", "above_valence_band_eV": 3.24, "below_conduction_band_eV": 2.26}], "formation_energy_with_fermi_level_at_valence_band_top_eV": {"+5": -7.89, "+4": -5.15, "+3": -3.41, "+2": -0.69, "+1": 1.78, "0": 4.92, "-1": 8.15}, "formation_energy_with_fermi_level_in_mid_gap_eV": 4.53, "growth_for_these_energies": {"favours_the_defect": "most", "chemical_potentials_from_elements_at_0_K_eV": {"As": -0.21, "O": -4.37}, "in_equilibrium_with": ["solid ZrAs₂ from the Materials Project"]}, "unpaired_electrons": {"+5": 0, "+3": 0, "+1": 0, "0": 1, "-1": 0}, "capture_of_a_carrier": {"charge_before": -1, "captures": "hole", "zero_phonon_line_eV": 3.24, "relaxation_energy_eV": 0.81, "mean_phonon_energy_meV": 58, "huang_rhys_factor": 14.0, "classical_barrier_to_nonradiative_capture_eV": 1.81, "emission_peak_if_radiative_eV": 2.42, "emission_width_at_300_K_eV": 0.57}}, "bader_charges": {"method": "Bader's partition of r²SCAN's density in our DFT code, on VASP's structures and spins, in units of e. They are usually much smaller than formal charges.", "by_the_cell's_charge": {"+5": {"guest": 1.71, "atom_that_it_replaces": -1.34, "nearest_neighbours": [{"element": "O", "count": 3, "mean_charge": -1.31, "in_the_perfect_crystal": -1.35}]}, "+3": {"guest": 0.59, "atom_that_it_replaces": -1.34, "nearest_neighbours": [{"element": "O", "count": 2, "mean_charge": -1.27, "in_the_perfect_crystal": -1.34}]}, "+1": {"guest": -0.32, "atom_that_it_replaces": -1.34, "nearest_neighbours": [{"element": "O", "count": 1, "mean_charge": -1.28, "in_the_perfect_crystal": -1.35}]}, "0": {"guest": -0.82, "atom_that_it_replaces": -1.34, "nearest_neighbours": [{"element": "Zr", "count": 4, "mean_charge": 2.54, "in_the_perfect_crystal": 2.69}, {"element": "O", "count": 5, "mean_charge": -1.33, "in_the_perfect_crystal": -1.35}]}, "−1": {"guest": -1.21, "atom_that_it_replaces": -1.34, "nearest_neighbours": [{"element": "Zr", "count": 4, "mean_charge": 2.51, "in_the_perfect_crystal": 2.69}, {"element": "O", "count": 7, "mean_charge": -1.34, "in_the_perfect_crystal": -1.35}]}}}, "second_code": {"method": "Our DFT code repeated the stable states in r²SCAN as single points on VASP's structures and spins, with its own PAW files and its own energies of the elements. It then searched each for a lower electronic state, with the spin free and the atoms held. The structures, the band edges, any change in a larger supercell and any hydrogen-like estimate are taken from the first calculation, so those aren't checked.", "levels_above_valence_band": {"(+5/+3)": {"VASP_eV": 2.24, "dft_eV": 2.28, "difference_as_percent_of_the_gap": 0.7}, "(+3/+1)": {"VASP_eV": 2.6, "dft_eV": 2.61, "difference_as_percent_of_the_gap": 0.3}, "(+1/0)": {"VASP_eV": 3.14, "dft_eV": 3.15, "difference_as_percent_of_the_gap": 0.3}, "(0/−1)": {"VASP_eV": 3.24, "dft_eV": 3.23, "difference_as_percent_of_the_gap": -0.1}}, "formation_energy_from_the_elements_in_mid_gap": {"VASP_eV": 8.83, "dft_eV": 8.69, "difference_as_percent": -1.7}, "search_by_charge": {"+5": "It found no state more than 0.05 eV lower.", "+3": "It found no state more than 0.05 eV lower.", "+1": "It found no state more than 0.05 eV lower.", "0": "It found no state more than 0.05 eV lower.", "−1": "It found no state more than 0.05 eV lower."}}, "g0w0": {"method": "Our DFT code ran G₀W₀ from r²SCAN, without spin–orbit coupling, on the host's own cell, with a k-mesh of 3×3×3, and on the defect's closed shells, with the supercell's 96 sites and one k-point. A closed shell's quasiparticle gives the level with the atoms held, and our own code corrects that for the cell's size, taking its charge as a point. VASP's energy of the relaxation that follows is added where an electron leaves, and subtracted where one arrives. A level that takes several electrons at once is the mean of its steps. These levels weren't converged in the cell's size or checked against measurements, and a d or f level can depend strongly on the functional from which G₀W₀ starts.", "host's_gap_eV": 5.74, "levels": {"(+5/+3)": {"r²SCAN's_level_as_percent_of_HSE06's_gap": 41, "G₀W₀'s_level_above_its_valence_band_eV": 2.3, "as_percent_of_its_gap": 40, "steps": [{"from_charge": 5, "to_charge": 4, "G₀W₀'s_level_with_the_atoms_held_eV": 4.87, "change_in_a_larger_supercell_eV": -0.28}, {"from_charge": 3, "to_charge": 4, "G₀W₀'s_level_with_the_atoms_held_eV": 0.78, "change_in_a_larger_supercell_eV": -0.1}]}, "(+3/+1)": {"r²SCAN's_level_as_percent_of_HSE06's_gap": 47, "G₀W₀'s_level_above_its_valence_band_eV": 2.62, "as_percent_of_its_gap": 46, "steps": [{"from_charge": 3, "to_charge": 2, "G₀W₀'s_level_with_the_atoms_held_eV": 4.28, "change_in_a_larger_supercell_eV": -0.05}, {"from_charge": 1, "to_charge": 2, "G₀W₀'s_level_with_the_atoms_held_eV": 1.36, "r²SCAN's_relaxation_energy_eV": 1.03, "change_in_a_larger_supercell_eV": 0.02}]}, "(+1/0)": {"r²SCAN's_level_as_percent_of_HSE06's_gap": 57, "G₀W₀'s_level_above_its_valence_band_eV": 3.26, "as_percent_of_its_gap": 57, "steps": [{"from_charge": 1, "to_charge": 0, "G₀W₀'s_level_with_the_atoms_held_eV": 4.84, "r²SCAN's_relaxation_energy_eV": 1.59}]}, "(0/−1)": {"r²SCAN's_level_as_percent_of_HSE06's_gap": 59, "G₀W₀'s_level_above_its_valence_band_eV": 3.26, "as_percent_of_its_gap": 57, "steps": [{"from_charge": -1, "to_charge": 0, "G₀W₀'s_level_with_the_atoms_held_eV": 2.45, "r²SCAN's_relaxation_energy_eV": 0.81}]}}}}, "HSE06": {"method": {"name": "HSE06 supercell at one k-point, with the atoms relaxed from where r²SCAN left them after a search in PBEsol, and corrected for its size, with r²SCAN's changes of energy in a larger supercell of 192 atoms", "program": "Our DFT code, after the semilocal runs in VASP 6.6.1, with our own scripts for the search, the relaxations and the size correction", "known_error": "As it's run here, 22 levels of single acceptors were 0.12 eV from measured ones on average, or 29% of their mean depth. It gave no value for 2 more, which may be the harder ones. The tests of the method as it's run here weren't blind: the calculation, and our rules for which values count, were refined after results on those cases had been seen, though nothing was fitted to them."}, "values": {"host_band_gap_eV": 5.53, "stable_charges": [5, 3, 1, -1], "further_charges_may_be_stable": true, "transition_levels": [{"charges": "+5/+3", "above_valence_band_eV": 2.45, "below_conduction_band_eV": 3.07}, {"charges": "+3/+1", "above_valence_band_eV": 2.67, "below_conduction_band_eV": 2.86}, {"charges": "+1/-1", "above_valence_band_eV": 3.28, "below_conduction_band_eV": 2.25}]}}, "DD-RSH-CAM": {"method": {"name": "DD-RSH-CAM supercell at one k-point, with the atoms relaxed from where r²SCAN left them after a search in PBEsol, and corrected for its size, with r²SCAN's changes of energy in a larger supercell of 192 atoms", "program": "Our DFT code, after the semilocal runs in VASP 6.6.1, with our own scripts for the search, the relaxations and the size correction", "known_error": "As it's run here, 20 levels of single acceptors were 0.53 eV from measured ones on average, or 122% of their mean depth, and mostly too deep. We count that as a miss. It gave no value for 4 more, which may be the harder ones. The tests of the method as it's run here weren't blind: the calculation, and our rules for which values count, were refined after results on those cases had been seen, though nothing was fitted to them."}, "values": {"host_band_gap_eV": 6.48, "stable_charges": [5, 3, 1, -1], "further_charges_may_be_stable": true, "transition_levels": [{"charges": "+5/+3", "above_valence_band_eV": 3.2, "below_conduction_band_eV": 3.28}, {"charges": "+3/+1", "above_valence_band_eV": 3.33, "below_conduction_band_eV": 3.15}, {"charges": "+1/-1", "above_valence_band_eV": 3.9, "below_conduction_band_eV": 2.58}]}}}, "formation_energy_from_the_elements_in_mid_gap": {"about": "The guest comes from its element at 0 K, and any atom that it replaces returns to its own, so no compound limits their chemical potentials. The Fermi level is in the middle of HSE06's gap, and each method has its own lowest charge there. The elements have r²SCAN's structures and magnetic orders in each method, but for weak moments and moves worth under 0.05 eV, and any change that r²SCAN found in a larger supercell is added in each. Unless it's noted otherwise, the r²SCAN and rev-vdW-DF2 values are VASP's, shifted by our DFT code's difference from it on single points in r²SCAN. The HSE06 value comes from the same code and supercells as its levels, with no dispersion forces. The rev-vdW-DF2 value comes from single points in VASP on r²SCAN's structures and spins, at each charge within 0.5 eV of the lowest in r²SCAN. HSE06's and rev-vdW-DF2's formation energies haven't been checked against measurements.", "r²SCAN": {"program": "VASP, shifted towards our DFT code", "charge": 1, "energy_eV": 8.69}, "HSE06": {"program": "our DFT code", "charge": 1, "energy_eV": 8.44, "by_charge_with_fermi_level_at_valence_band_top_eV": {"+5": -4.58, "+3": 0.33, "+1": 5.67, "−1": 12.23}}, "rev-vdW-DF2": {"program": "VASP, shifted towards our DFT code", "charge": 1, "energy_eV": 8.41}, "agreement": {"on_the_sign": "they agree", "spread_eV": 0.28, "spread_as_percent_of_the_mean_size": 3}}, "explaining_quantities": {"about": "These are for the first supercell, and the charges that came out stable, except those whose energy is only an estimate. Each functional relaxes from the last one's structure, and stops once it's predicted to gain under 8 meV more (16 in r²SCAN, after its first step), so distances may be a few hundredths of an Å off its own minimum, or still the last one's. One k-point can split bonds that should be equal, by as much as 6% for a soft centre in a narrow gap, and so a splitting of that size doesn't show a real distortion. A guest's move off its site may be false too. Orbitals are Kohn–Sham ones at the supercell's one k-point, which misses the band edges, and count from that functional's own valence-band top with no correction for the cell's charge, so they aren't transition levels. The nearest atoms needn't all be bonded.", "host_band_edges_on_r²SCAN's_structure_with_the_mean_potentials_aligned": {"r²SCAN": {"valence_band_top_eV": 0.0, "conduction_band_bottom_eV": 4.39}, "HSE06": {"valence_band_top_eV": -0.73, "conduction_band_bottom_eV": 4.77}}, "host_static_permittivity_in_r²SCAN_principal_values": [21.9, 27.6, 28.1], "r²SCAN": {"moments_and_shares": "within VASP's atomic spheres", "nearest_atoms_of_the_replaced_atom_Å": {"Zr": [2.04, 2.16, 2.16], "O": [2.54]}, "by_charge": {"+5": {"nearest_atoms_Å": {"O": [1.81, 1.83, 2.21]}, "guest_off_its_site_Å": 1.6, "largest_move_of_a_host_atom_Å": 2.41, "the_cell's_moment_μB": 0, "highest_filled_orbital": {"eV": 0.64, "percent_on_the_guest": 24}, "lowest_empty_orbital": {"eV": 4.17, "percent_on_the_guest": 8}}, "+3": {"nearest_atoms_Å": {"O": [1.92, 2.48], "Zr": [2.46]}, "guest_off_its_site_Å": 1.19, "largest_move_of_a_host_atom_Å": 0.63, "the_cell's_moment_μB": 0, "highest_filled_orbital": {"eV": 1.06, "percent_on_the_guest": 35}, "lowest_empty_orbital": {"eV": 3.37, "percent_on_the_guest": 22}}, "+1": {"nearest_atoms_Å": {"O": [1.93], "Zr": [2.5, 2.57]}, "guest_off_its_site_Å": 0.71, "largest_move_of_a_host_atom_Å": 0.49, "the_cell's_moment_μB": 0, "highest_filled_orbital": {"eV": 1.36, "percent_on_the_guest": 34}, "lowest_empty_orbital": {"eV": 3.67, "percent_on_the_guest": 25}}, "0": {"nearest_atoms_Å": {"Zr": [2.43, 2.53, 2.58, 2.91], "O": [2.63, 2.64, 2.71, 2.85, 2.87, 3.02, 3.02]}, "guest_off_its_site_Å": 0.52, "largest_move_of_a_host_atom_Å": 0.46, "the_cell's_moment_μB": 1, "moment_on_the_guest_μB": 0.35, "highest_filled_orbital": {"eV": 1.6, "percent_on_the_guest": 42}, "lowest_empty_orbital": {"eV": 2.8, "percent_on_the_guest": 41}}, "-1": {"nearest_atoms_Å": {"Zr": [2.43, 2.51, 2.58, 2.82], "O": [2.68, 2.7, 2.77, 2.85, 2.92, 2.94, 2.95]}, "guest_off_its_site_Å": 0.64, "largest_move_of_a_host_atom_Å": 0.4, "the_cell's_moment_μB": 0, "highest_filled_orbital": {"eV": 2.1, "percent_on_the_guest": 41}, "lowest_empty_orbital": {"eV": 4.41, "percent_on_the_guest": 0}}}}, "HSE06": {"moments_and_shares": "Hirshfeld's and Voronoi's, in our DFT code", "nearest_atoms_of_the_replaced_atom_Å": {"Zr": [2.04, 2.15, 2.16], "O": [2.54]}, "by_charge": {"+5": {"nearest_atoms_Å": {"O": [1.81, 2.24]}, "guest_off_its_site_Å": 1.6, "largest_move_of_a_host_atom_Å": 2.4, "the_cell's_moment_μB": 0, "highest_filled_orbital": {"eV": 0.86, "percent_on_the_guest": 26}, "lowest_empty_orbital": {"eV": 5.31, "percent_on_the_guest": 9}}, "+3": {"nearest_atoms_Å": {"O": [2.52], "Zr": [2.48]}, "guest_off_its_site_Å": 1.23, "largest_move_of_a_host_atom_Å": 0.66, "the_cell's_moment_μB": 0, "highest_filled_orbital": {"eV": 1.44, "percent_on_the_guest": 39}, "lowest_empty_orbital": {"eV": 4.55, "percent_on_the_guest": 24}}, "+1": {"nearest_atoms_Å": {"O": [1.9], "Zr": [2.51, 2.58, 2.61]}, "guest_off_its_site_Å": 0.74, "largest_move_of_a_host_atom_Å": 0.52, "the_cell's_moment_μB": 0, "highest_filled_orbital": {"eV": 1.76, "percent_on_the_guest": 39}, "lowest_empty_orbital": {"eV": 4.93, "percent_on_the_guest": 26}}, "-1": {"nearest_atoms_Å": {"Zr": [2.43, 2.51, 2.57, 2.81], "O": [2.68, 2.7, 2.75, 2.83, 2.9, 2.94, 2.96]}, "guest_off_its_site_Å": 0.66, "largest_move_of_a_host_atom_Å": 0.39, "the_cell's_moment_μB": 0, "highest_filled_orbital": {"eV": 2.46, "percent_on_the_guest": 46}, "lowest_empty_orbital": {"eV": 5.53, "percent_on_the_guest": 1}}}}, "DD-RSH-CAM": {"moments_and_shares": "Hirshfeld's and Voronoi's, in our DFT code", "nearest_atoms_of_the_replaced_atom_Å": {"Zr": [2.04, 2.13, 2.17], "O": [2.54]}, "by_charge": {"+5": {"nearest_atoms_Å": {"O": [1.78, 1.78, 2.29]}, "guest_off_its_site_Å": 1.62, "largest_move_of_a_host_atom_Å": 2.38, "the_cell's_moment_μB": 0, "highest_filled_orbital": {"eV": 1.06, "percent_on_the_guest": 28}, "lowest_empty_orbital": {"eV": 6.25, "percent_on_the_guest": 9}}, "+3": {"nearest_atoms_Å": {"O": [1.85, 2.54], "Zr": [2.48]}, "guest_off_its_site_Å": 1.28, "largest_move_of_a_host_atom_Å": 0.66, "the_cell's_moment_μB": 0, "highest_filled_orbital": {"eV": 1.76, "percent_on_the_guest": 41}, "lowest_empty_orbital": {"eV": 5.49, "percent_on_the_guest": 24}}, "+1": {"nearest_atoms_Å": {"O": [1.87], "Zr": [2.52, 2.58, 2.6]}, "guest_off_its_site_Å": 0.76, "largest_move_of_a_host_atom_Å": 0.54, "the_cell's_moment_μB": 0, "highest_filled_orbital": {"eV": 2.09, "percent_on_the_guest": 41}, "lowest_empty_orbital": {"eV": 5.92, "percent_on_the_guest": 25}}, "-1": {"nearest_atoms_Å": {"Zr": [2.43, 2.52, 2.58, 2.84], "O": [2.68, 2.72, 2.75, 2.83, 2.88, 2.95, 2.99]}, "guest_off_its_site_Å": 0.67, "largest_move_of_a_host_atom_Å": 0.41, "the_cell's_moment_μB": 0, "highest_filled_orbital": {"eV": 2.81, "percent_on_the_guest": 48}, "lowest_empty_orbital": {"eV": 6.47, "percent_on_the_guest": 1}}}}}, "structure": {"host": {"relaxed_in": "r²SCAN", "relaxed_by": "our DFT code", "cell": {"a": 5.286, "b": 5.072, "c": 5.097}, "sites": [["Zr", "4a", 0.0306, 0.2335, 0], ["O", "4a", 0.1342, 0.4323, 0.3583], ["O", "4a", 0.2294, 0.9637, 0.7512]], "starting_structure": "a calculated one from the Materials Project"}, "defect_in_r²SCAN": {"supercell_vectors_Å": [[10.572, 0.0, 0.0], [5.286, -10.144, 0.0], [5.286, 0.0, -10.195]], "the_16_nearest_atoms_from_the_guest_by_charge_Å": {"+5": [["O", 1.0, 1.03, -1.09], ["O", -0.6, -1.0, -1.38], ["O", 1.35, -1.23, 0.22], ["O", -1.6, -1.2, 0.93], ["O", -1.73, 1.58, -0.91], ["O", -0.7, 1.99, 1.65], ["O", 1.81, 1.08, 1.66], ["Zr", -0.15, -2.76, 0.07], ["Zr", -0.01, 0.45, 2.76], ["Zr", -0.17, 2.93, -0.21], ["Zr", 2.96, 0.34, 0.08], ["Zr", 0.22, 0.19, -2.97], ["Zr", -3.02, 0.13, -0.09], ["O", 1.39, -1.19, 3.44], ["O", -1.24, -0.98, 3.57], ["O", -1.87, -3.34, -0.94]], "+3": [["O", -0.44, 0.9, 1.59], ["O", -1.63, 0.79, -0.64], ["Zr", -0.03, 2.46, -0.11], ["O", -1.07, -1.75, -1.38], ["O", 2.05, 0.11, 1.66], ["O", -1.37, -1.95, 1.26], ["Zr", 0.34, -1.0, 2.52], ["O", 1.55, -1.98, -1.37], ["Zr", 2.81, -0.94, -0.02], ["Zr", -2.81, -0.96, -0.05], ["O", 1.43, -2.36, 1.22], ["Zr", 0.29, -0.94, -2.86], ["Zr", -0.04, -3.2, -0.06], ["O", -0.57, 0.84, -3.31], ["O", 1.4, 2.93, 1.22], ["O", 1.57, 2.85, -1.4]], "+1": [["O", -1.25, -1.22, -0.81], ["Zr", -0.55, 2.4, 0.39], ["Zr", 2.41, -0.84, 0.32], ["Zr", -0.01, -0.68, -2.5], ["O", 1.23, -2.11, -1.03], ["O", -2.35, 1.27, -0.29], ["O", 1.75, 0.33, 2.13], ["O", -0.94, 1.23, 2.38], ["O", -1.68, -1.66, 1.62], ["Zr", -0.05, -0.6, 2.79], ["O", 1.11, -2.18, 1.64], ["Zr", -0.35, -2.99, 0.36], ["Zr", -3.1, -0.55, 0.38], ["O", 3.02, 0.99, -0.39], ["O", -0.97, 1.05, -2.95], ["O", 1.11, 3.04, -0.93]], "0": [["Zr", -0.65, 2.3, 0.44], ["Zr", 2.29, -1.02, 0.37], ["Zr", -0.21, -0.91, -2.4], ["O", -2.42, 1.01, -0.28], ["O", -1.63, -1.83, -1.0], ["O", 1.09, -2.28, -0.99], ["O", -1.06, 1.05, 2.43], ["O", 1.7, 0.07, 2.31], ["Zr", -0.16, -0.77, 2.8], ["O", -1.78, -1.83, 1.61], ["O", 0.97, -2.35, 1.63], ["O", 2.92, 0.81, -0.34], ["O", 1.01, 2.88, -0.9], ["Zr", -0.52, -3.14, 0.33], ["O", -1.11, 0.84, -2.93], ["Zr", -3.19, -0.81, 0.34]], "-1": [["Zr", -0.6, 2.33, 0.35], ["Zr", 2.34, -0.85, 0.29], ["Zr", -0.2, -0.82, -2.44], ["O", 1.15, -2.18, -1.07], ["O", -1.63, -1.84, -1.13], ["O", -2.47, 1.19, -0.36], ["Zr", -0.12, -0.69, 2.73], ["O", -1.0, 1.15, 2.4], ["O", 1.77, 0.14, 2.31], ["O", 1.02, -2.27, 1.57], ["O", -1.77, -1.79, 1.55], ["Zr", -0.47, -3.01, 0.25], ["Zr", -3.07, -0.69, 0.25], ["O", 3.01, 0.93, -0.43], ["O", 1.05, 2.96, -0.98], ["O", -1.06, 0.95, -2.98]]}}}, "notes": {"on all the methods": ["Charges from +5 to −1 were calculated, in a supercell of 96 atoms whose images lie 10.6 Å apart. There, at one mean-value k-point, away from Γ, VASP relaxed 210 defect structures with PBEsol, and then, with r²SCAN, the best at each charge that the defect held. A relaxation stops, often at its first step in the second functional, once it is predicted to gain under 4 meV more in the first or 8 meV in the second (16 after its first step), and that gain is counted. One that runs out of steps may have up to 50 meV left. The size correction (after Kumagai and Oba) uses a static permittivity of 22 to 28 by axis. Of the structures in PBEsol, 56 began from random distortions on the reported site, at charges of +5, +3, +2, +1, 0 and −1. Where PBEsol left other forms near the best there, the lowest few were relaxed in r²SCAN too. Last, 13 in PBEsol began from the best structure of a nearby charge. That stage found no clearly lower state that is counted. Since the first supercell's size can decide between close structures, two more of them, at a charge of +3, were relaxed in r²SCAN in a larger one too. No clearly lower state came of that. Each of two sites of O had its own search through the charges. The numbers here are for the site O1, on which the defect costs least in r²SCAN, to within 0.05 eV, at a charge of 0.", "The levels on the other site are only for information, and are from r²SCAN's energies in the first supercell, counted from HSE06's valence-band top.", "Only the nearest neighbours are listed, so longer bonds may be left out.", "An element's sites are numbered in the order in which the structure lists them.", "Every value leaves out spin–orbit coupling, which in r²SCAN hardly changes the host's gap.", "The host was relaxed with its symmetry kept. On a coarser k-mesh that both codes took, VASP's gap with the supercell's PAW files differs from our DFT code's in HSE06 by +0.004 eV (+0.1%), and in DD-RSH-CAM by +0.013 eV (+0.2%).", "DD-RSH-CAM's share of exact exchange comes from the electronic permittivity in r²SCAN, and wasn't made self-consistent. Fitted to the screening in the random-phase approximation on r²SCAN's bands, its inverse range is 1.49 Å⁻¹.", "The search can still miss a lower structure. In 91 settled defects of a random sample, twelve further random starting structures at each charge that they held lowered the least energy at some Fermi level by over 0.1 eV in 11, in r²SCAN's first supercell. The median of those falls was 0.4 eV (17% of the gap), and the largest 1.9 eV. Counting unstable charges too, 27 of 424 states fell by over 0.1 eV. This record's values include no such further random structures.", "To scale any error here, 0.1 eV is 1.8% of this crystal's gap in HSE06. The tests and other runs of ours that the methods' notes cite mostly used earlier builds of the programs."], "on r²SCAN": ["Aligned by the mean electrostatic potential, HSE06's valence-band top lies 0.73 eV below r²SCAN's, and its conduction-band bottom 0.38 eV above r²SCAN's, whose gap is 4.39 eV with the supercell's settings. Unless it is said below, a deep level stays put while those edges move, so its depth changes by that edge's shift.", "With r²SCAN, VASP also relaxed the states that are stable or nearly so in a larger supercell, of 192 atoms whose images lie 14.4 Å apart, and corrected them likewise. That changed their energies by +0.41 eV at +5, +0.13 eV at +4, +0.03 eV at +3, −0.02 eV at +2, 0.00 eV at +1, 0.00 eV at 0 and 0.00 eV at −1. The results include those changes, while the structures and the relaxation that follows a capture are the first cell's. Any other charge takes the change of the nearest one that was repeated. Counting from the valence-band top, the first cell alone gave (+5/+3) at 2.43 eV; (+3/+1) at 2.61 eV; (+1/0) at 3.13 eV; (0/−1) at 3.24 eV. A still larger cell might move (+5/+3) by up to as much again, either way.", "The level (+5/+3) takes more than one electron at once (negative U), and there the charge +4 lies 0.50 eV higher. The level (+3/+1) takes more than one electron at once (negative U), and there the charge +2 lies 0.13 eV higher.", "At a charge of −1, it has 4 Zr at 2.43 to 2.82 Å and 7 O at 2.68 to 2.95 Å, where O had 3 Zr at 2.04 to 2.16 Å and 5 O at 2.54 to 3.00 Å, and lies 0.6 Å off the site. At a charge of 0, with one unpaired electron and 49% of the atoms' spin on one As, it has 4 Zr at 2.43 to 2.91 Å and 5 O at 2.63 to 2.87 Å, where O had 3 Zr at 2.04 to 2.16 Å and 5 O at 2.54 to 3.00 Å, and lies 0.5 Å off the site. At a charge of +5, it has 3 O at 1.80 to 1.83 Å, where O had 3 Zr at 2.04 to 2.16 Å (of which 3 Zr are now 2.94 to 2.99 Å away), and lies 1.6 Å off the site, and one O atom has moved 2.4 Å towards the defect's site.", "At a charge of −1 the defect can capture a hole from the valence-band top, which frees 3.24 eV. The atoms then move, by 2.2 amu^½ Å in mass-weighted distance, and give 0.81 eV to phonons, so the emission peaks at 2.42 eV. Of that relaxation, 0.29 eV is the correction for the cell's size, mostly for the ions' polarisation beyond it. The motion and its forces are only those within the cell. By the forces that set off that motion, the phonons' mean energy is 58 meV, and so the Huang–Rhys factor is 14. That makes the band 0.51 eV wide at half its height in the cold, and 0.57 eV at 300 K. The two states' parabolas cross 1.8 eV up, which is the classical barrier to capture without light. Any error in HSE06's gap passes into these energies. Stiff modes rule the phonons' mean energy, so the Huang–Rhys factor is a lower bound. The hole is taken from its band's edge, though by this method it first traps itself in this crystal, by 0.52 eV, which would lower the zero-phonon line by as much. In our tests of an earlier version of this method in GaN, emission peaks were 0.15 to 0.9 eV too low, or 4 to 26% of its gap.", "At a charge of +5 the correction for the cell's size is 1.8 eV. It takes the charge as a point, and hasn't been tested here at so high a charge, so what rests on that state is less sure than usual. The search stops at a charge of +5, though the defect may have more electrons to lose. So a level may be missing, and the formation energy too high where the Fermi level is low. Runs beyond it were made, but some didn't settle or moved atoms too far out for this cell.", "O₂ is taken as no richer than at 1000 K and 1 bar, and all else is at 0 K. With the Fermi level less than 1.58 eV above the valence-band top its energy is below zero, so it would form until it had pushed the Fermi level back.", "The size correction reaches 1.8 eV in the first supercell, so the energy at a charge of +5 and +4 is less sure. The charge 0 is stable by only 0.05 eV, which is within this method's error, so it may not be stable at all. HSE06 often makes so wide a gap too narrow, by a few tenths of an eV or, in the widest, by over 2 eV, so levels may lie further from one edge or both than is given, and one just inside the true gap may be missed. The edges' error also passes into the formation energies of charged states, and of those with a shallow or localised carrier.", "The chemical potentials rest on energies at 0 K in r²SCAN, by our DFT code, of the elements, the host and any competing phases, each relaxed within its symmetry and searched for lower magnetic states in small cells. Those phases were picked from lists of known and predicted crystals by earlier calculations and learned potentials' estimates, so one may have been missed. Unmeasured cells that seem to be only the host with a little of the guest weren't counted.", "The formation energy depends only on the difference between the two chemical potentials, and other pairs may give the same."], "on HSE06": ["Our DFT code then relaxed the perfect cell and seven of the defect's structures in HSE06, on the same lattice. The perfect cell's atoms moved by up to 0.02 Å, which gained 0.05 eV, and the defect's structures were given the same moves beforehand. The valence-band top and the gap of 5.53 eV are HSE06's by our DFT code for the crystal's own cell, whose atoms were relaxed likewise, but on a k-mesh and with its symmetry kept. That widened the gap by 0.03 eV.", "At each structure's end our DFT code searched for a lower electronic state, with the net spin free. The atoms were held in that search, so it can miss a state that is lower only once they have moved. For the states that count it found none more than 0.03 eV lower.", "With r²SCAN, VASP also relaxed the states that are stable or nearly so in a larger supercell, of 192 atoms whose images lie 14.4 Å apart, and corrected them likewise. That changed their energies by +0.41 eV at +5, +0.13 eV at +4, +0.03 eV at +3, −0.02 eV at +2, 0.00 eV at +1, 0.00 eV at 0 and 0.00 eV at −1. HSE06 wasn't run in that cell, and its energies at those charges are given the same changes. A still larger cell might move a level by up to as much again, either way. Any other charge takes the change of the nearest one that was repeated.", "As the Fermi level rises through the gap, the defect's charge goes from +5 to +3, then +1, then −1. (+5/+3) lies 2.45 eV above the valence-band top and 3.07 eV below the conduction-band bottom. It takes more than one electron at once (negative U), and there the charge +4 lies 0.70 eV higher. (+3/+1) lies 2.67 eV above the valence-band top and 2.86 eV below the conduction-band bottom. It takes more than one electron at once (negative U), and there the charge +2 lies 0.20 eV higher. (+1/−1) lies 3.28 eV above the valence-band top and 2.25 eV below the conduction-band bottom. It takes more than one electron at once, but there the charge 0 lies 0.03 eV higher, so near that a negative U isn't shown.", "Counting from the valence-band top, the study from r²SCAN's energies, in HSE06's gap of 5.50 eV on r²SCAN's structure, has (+5/+3) at 2.24 eV; (+3/+1) at 2.60 eV; (+1/0) at 3.14 eV; (0/−1) at 3.24 eV.", "At a charge of −1, it has 4 Zr at 2.43 to 2.81 Å and 7 O at 2.68 to 2.96 Å, where O had 3 Zr at 2.04 to 2.16 Å and 5 O at 2.54 to 3.00 Å, and lies 0.7 Å off the site. At a charge of +1, it has 1 O at 1.90 Å, where O had 3 Zr at 2.04 to 2.16 Å (of which 3 Zr are now 2.51 to 2.61 Å away), and lies 0.7 Å off the site. At a charge of +5, it has 3 O at 1.80 Å, where O had 3 Zr at 2.04 to 2.16 Å (of which 3 Zr are now 2.97 Å away), and lies 1.6 Å off the site, and one O atom has moved 2.4 Å towards the defect's site.", "The defect's own relaxation in HSE06 gained 0.05 eV at +5, 0.05 eV at +4, 0.06 eV at +3, 0.05 eV at +2, 0.05 eV at +1, 0.03 eV at 0 and 0.02 eV at −1.", "The following capture's numbers are only for information, and aren't settled, since one of its two states isn't counted as stable. At a charge of −1 the defect can capture a hole from the valence-band top, which frees 3.25 eV. The atoms then move, by 2.5 amu^½ Å in mass-weighted distance, and give 0.90 eV to phonons, so the emission peaks at 2.34 eV. Of that relaxation, 0.30 eV is the correction for the cell's size, mostly for the ions' polarisation beyond it. The motion and its forces are only those within the cell. By the forces that set off that motion, the phonons' mean energy is 59 meV, and so the Huang–Rhys factor is 15. That makes the band 0.54 eV wide at half its height in the cold, and 0.60 eV at 300 K. The two states' parabolas cross 1.5 eV up, which is the classical barrier to capture without light. Any error in HSE06's gap passes into these energies. This capture is at the level (0/−1), 3.25 eV above the valence-band top and 2.28 eV below the conduction-band bottom. That isn't among the levels above, since the state at a charge of 0 misses being stable by 0.03 eV where it comes nearest. In that state, with one unpaired electron and 51% of the atoms' spin on one As, it has 4 Zr at 2.44 to 2.92 Å and 5 O at 2.62 to 2.87 Å, where O had 3 Zr at 2.04 to 2.16 Å and 5 O at 2.54 to 3.00 Å, and lies 0.5 Å off the site.", "At a charge of +5 the correction for the cell's size is 1.2 eV. It takes the charge as a point, and hasn't been tested here at so high a charge, so what rests on that state is less sure than usual. The search stops at a charge of +5, though the defect may have more electrons to lose. So a level may be missing where the Fermi level is low. Runs beyond it were made, but some didn't settle or moved atoms too far out for this cell.", "HSE06 often makes so wide a gap too narrow, by a few tenths of an eV or, in the widest, by over 2 eV, so levels may lie further from one edge or both than is given, and one just inside the true gap may be missed."], "on DD-RSH-CAM": ["Our DFT code then relaxed the perfect cell and seven of the defect's structures in DD-RSH-CAM, on the same lattice. The perfect cell's atoms moved by up to 0.06 Å, which gained 0.20 eV, and the defect's structures were given the same moves beforehand. The valence-band top and the gap of 6.48 eV are DD-RSH-CAM's by our DFT code for the crystal's own cell, whose atoms were relaxed likewise, but on a k-mesh and with its symmetry kept. That widened the gap by 0.08 eV. DD-RSH-CAM's share of exact exchange falls from 100% at short range to 20% at long range, which is the inverse of the crystal's electronic permittivity, and is half way between at 0.3 Å. Where a band edge is made of d levels whose shell isn't full, DD-RSH-CAM's gap can be far too wide: by 1 to 3 eV in the monoxides from MnO to NiO (Liu et al., 2020, J. Phys.: Condens. Matter 32, 015502). In our tests it is 0.7 eV too wide in TiO₂, whose shell is empty, and in LiCoO₂, whose cobalt has no moment, it is 6.5 eV where HSE06 gives 4.2.", "At each structure's end our DFT code searched for a lower electronic state, with the net spin free. The atoms were held in that search, so it can miss a state that is lower only once they have moved. For the states that count it found none more than 0.03 eV lower.", "With r²SCAN, VASP also relaxed the states that are stable or nearly so in a larger supercell, of 192 atoms whose images lie 14.4 Å apart, and corrected them likewise. That changed their energies by +0.41 eV at +5, +0.13 eV at +4, +0.03 eV at +3, −0.02 eV at +2, 0.00 eV at +1, 0.00 eV at 0 and 0.00 eV at −1. DD-RSH-CAM wasn't run in that cell, and its energies at those charges are given the same changes. A still larger cell might move a level by up to as much again, either way. Any other charge takes the change of the nearest one that was repeated.", "As the Fermi level rises through the gap, the defect's charge goes from +5 to +3, then +1, then −1. (+5/+3) lies 3.20 eV above the valence-band top and 3.28 eV below the conduction-band bottom. It takes more than one electron at once (negative U), and there the charge +4 lies 0.79 eV higher. (+3/+1) lies 3.33 eV above the valence-band top and 3.15 eV below the conduction-band bottom. It takes more than one electron at once (negative U), and there the charge +2 lies 0.20 eV higher. (+1/−1) lies 3.90 eV above the valence-band top and 2.58 eV below the conduction-band bottom. It takes more than one electron at once, but there the charge 0 lies 0.05 eV higher, so near that a negative U isn't shown.", "Counting from the valence-band top, the study from r²SCAN's energies, in HSE06's gap of 5.5 eV, has (+5/+3) at 2.24 eV; (+3/+1) at 2.60 eV; (+1/0) at 3.14 eV; (0/−1) at 3.24 eV. That puts (+5/+3) 3.26 eV, (+3/+1) 2.90 eV, (+1/0) 2.36 eV and (0/−1) 2.26 eV below HSE06's conduction-band bottom.", "At a charge of −1, it has 4 Zr at 2.43 to 2.84 Å and 6 O at 2.68 to 2.95 Å, where O had 3 Zr at 2.03 to 2.17 Å and 5 O at 2.54 to 3.01 Å, and lies 0.7 Å off the site. At a charge of +1, it has 1 O at 1.87 Å, where O had 3 Zr at 2.03 to 2.17 Å (of which 3 Zr are now 2.52 to 2.60 Å away), and lies 0.8 Å off the site.", "The defect's own relaxation in DD-RSH-CAM gained 0.21 eV at +5, 0.16 eV at +4, 0.19 eV at +3, 0.15 eV at +2, 0.15 eV at +1, 0.10 eV at 0 and 0.07 eV at −1.", "The following capture's numbers are only for information, and aren't settled, since one of its two states isn't counted as stable. At a charge of −1 the defect can capture a hole from the valence-band top, which frees 3.85 eV. The atoms then move, by 2.4 amu^½ Å in mass-weighted distance, and give 0.89 eV to phonons, so the emission peaks at 2.96 eV. Of that relaxation, 0.31 eV is the correction for the cell's size, mostly for the ions' polarisation beyond it. The motion and its forces are only those within the cell. By the forces that set off that motion, the phonons' mean energy is 60 meV, and so the Huang–Rhys factor is 15. That makes the band 0.54 eV wide at half its height in the cold, and 0.60 eV at 300 K. The two states' parabolas cross 2.5 eV up, which is the classical barrier to capture without light. Any error in DD-RSH-CAM's gap passes into these energies. This capture is at the level (0/−1), 3.85 eV above the valence-band top and 2.63 eV below the conduction-band bottom. That isn't among the levels above, since the state at a charge of 0 misses being stable by 0.05 eV where it comes nearest. In that state, with one unpaired electron and 52% of the atoms' spin on one As, it has 4 Zr at 2.44 to 2.97 Å and 5 O at 2.61 to 2.86 Å, where O had 3 Zr at 2.03 to 2.17 Å and 5 O at 2.54 to 3.01 Å, and lies 0.5 Å off the site.", "At a charge of +5 the correction for the cell's size is 1.2 eV. It takes the charge as a point, and hasn't been tested here at so high a charge, so what rests on that state is less sure than usual. The search stops at a charge of +5, though the defect may have more electrons to lose. So a level may be missing where the Fermi level is low. Runs beyond it were made, but some didn't settle or moved atoms too far out for this cell."]}, "run_times": ["HSE06 single point, with a search for lower states, in our DFT code (96 atoms): 512 s on 8 vCPUs (AMD EPYC).", "HSE06 relaxation, with a search for lower states, in our DFT code (96 atoms): 405 s on 8 vCPUs (AMD EPYC).", "HSE06 band edges of the host in our DFT code (12 atoms): 16 s on 16 vCPUs (AMD EPYC).", "HSE06 relaxation of the host's own cell in our DFT code (12 atoms): 37 s on 8 vCPUs (AMD EPYC).", "HSE06 band edges of the host in our DFT code (12 atoms): 73 s on 8 vCPUs (Intel Xeon).", "HSE06 relaxation, with a search for lower states, in our DFT code, 7 runs (96 atoms): 19 to 40 s each on one H200.", "DD-RSH-CAM single point, with a search for lower states, in our DFT code (96 atoms): 825 s on 8 vCPUs (AMD EPYC).", "DD-RSH-CAM relaxation, with a search for lower states, in our DFT code (96 atoms): 855 s on 8 vCPUs (AMD EPYC).", "DD-RSH-CAM band edges of the host in our DFT code (12 atoms): 26 s on 16 vCPUs (AMD EPYC).", "DD-RSH-CAM relaxation of the host's own cell in our DFT code (12 atoms): 79 s on 8 vCPUs (AMD EPYC).", "DD-RSH-CAM band edges of the host in our DFT code (12 atoms): 36 s on 8 vCPUs (AMD EPYC).", "DD-RSH-CAM relaxation, with a search for lower states, in our DFT code, 7 runs (96 atoms): 33 to 107 s each on one H200.", "HSE06 single point, with a search for lower states, in our DFT code (96 atoms): 18 s on one H200.", "DD-RSH-CAM single point, with a search for lower states, in our DFT code (96 atoms): 77 s on one H200.", "HSE06 single point of a reference in our DFT code, 2 runs (2 atoms): 10 to 57 s each on 8 vCPUs (AMD EPYC).", "r²SCAN single point, with a search for lower states, in our DFT code, 6 runs (96 atoms): 44 to 174 s each on 8 vCPUs (AMD EPYC, Intel Xeon).", "r²SCAN single point of a reference in our DFT code, 2 runs (2 atoms): 6 to 9 s each on 8 vCPUs (AMD EPYC).", "G₀W₀ of the host in our DFT code (12 atoms): 18 s on 16 vCPUs (AMD EPYC).", "G₀W₀ of a doped supercell in our DFT code, 4 runs (96 atoms): 83 to 88 s each on 16 vCPUs (AMD EPYC)."]}